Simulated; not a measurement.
{"film": "Al3Sc", "face": "Al₃Sc(111)", "precursor": "Sc(N(CH3)2)3", "co_reactants": ["AlH3(N(CH3)3)"], "about": "A calculated cycle of thermal atomic layer deposition (ALD), in growth on one face of the film itself, so it says nothing of nucleation on another material. Its values are calculated, and use a measurement only where they say so. The precursor and the process may never have been tried, and volatility wasn't calculated. * marks an adsorbed species, (g) a gas and (s) a solid. Formulas show which atoms are joined, and no multiple bonds.", "caveat": "In rev-vdW-DF2's tests of this slab with Cl, CO and an adatom, a finer k-mesh than the energies' moved an energy of adsorption by up to 0.03 eV (2.3%), a wider cell (where the site was the same) by 0.04 eV (2.8%), and more held layers by 0.11 eV (7.6%), where the percentages are of those energies' mean size.", "series": ["Thermal ALD on Al₃Sc(111) with AlH3(N(CH3)3), in which the metal's precursor changes", "Thermal ALD on Al₃Sc(111) from Sc(N(CH3)2)3, in which the co-reactant changes", "Thermal ALD from Sc(N(CH3)2)3 and AlH3(N(CH3)3), in which the film or its face changes"], "conditions": "Sc(N(CH3)2)3 at 10 Pa for 2 s, then AlH3(N(CH3)3) at 100 Pa for 10 s, each followed by 5 s in vacuum. Single Sc(N(CH3)2)3 units are in equilibrium with larger molecules, which are taken to land as such units with no barrier.", "method": {"slab": "The slab was cut from the crystal at rev-vdW-DF2's lattice (a = 4.094 Å), and is 7.3 Å thick, with its lowest 50% of atoms held and Al and Sc outermost. In rev-vdW-DF2 it had the lowest surface energy of 9 endings of 5 low-index faces that aren't polar, each in its smallest cell, at chemical potentials midway between those of the film's equilibria with its two neighbouring solids.", "dft": "Plane-wave PAW DFT in our DFT code. Each adsorbed fragment and each step was calculated alone on a slab about 11 to 14 Å wide. Learned potentials proposed poses and paths, and rev-vdW-DF2 gave the structures and the adsorbates' harmonic vibrations. r²SCAN+rVV10, optB88-vdW and RPBE are single points on those. optB88-vdW is close kin to rev-vdW-DF2, so their agreement shows little. RPBE has no dispersion, and can leave a molecule unbound on those structures, which acts as a false barrier to its landing, so its kinetics means little for bulky precursors.", "network": "The steps were listed by rule: the loss of each ligand, the scissions of small fragments, chosen transfers of H and of ligands, and the ways to volatile products. A step outside that list may be faster. A metal complex or silane that any of our cycles doses is taken only in the pose in which it lands, even where a step makes it on the face. Some have a form that is lower by 0.2 to about 2 eV, so such a step can be far too slow. A larger ligand breaks down only by the one or two routes that a rough search with the learned potential PET-MAD found easiest, and takes H in one order. That choice matters: for one Ru precursor, adding other cycles' carbon fragments cut the growth 7 to 600 times, and the precursor's own deposition thousands of times. The co-reactant by itself runs on all this cycle's steps, which depend on the precursor's ligands, so its own deposit, and whether growth counts as self-limited, can differ greatly between cycles on one face.", "rates": "Harmonic transition-state theory, on the adsorbates' own modes less a saddle's lowest, with those under 50 cm⁻¹ raised to that, and ideal gases with their full entropy. There's no tunnelling, and equivalent paths count once. Diffusion and a molecule's landing in its adsorbed state are assumed to have no barrier. An atom joins or leaves a solid, with no barrier, as a bare adatom. On a flat face a lone one usually lies well above the solid, so the last ligand may leave more easily at a real step or island. A metal atom can also do so with one of the face's O, as at a kink, and in a further run with one halogen. Either can give etching, which may or may not be real. Where DFT's layers of a compound film's own elements, or of Al or Zn, gather into islands, atoms also pass straight between those and the solids, which can speed etching as well as growth, though a step's values are a lone adatom's. Other atoms first have to leave theirs.", "simulation": "Our own mean-field rate equations, with 15 sites a nm² and nothing fitted to measurements, ran from the clean face for up to 100 cycles. Residues can go on building up for thousands, so even a growth that isn't marked as still changing may later fall, or stop. By-products never return, one with a metal, Si or B but no C or H leaves no faster than its vapour pressure in that functional allows (where it isn't also a reactant, and the calculated solids and 100 Pa of O2 can make it up; RPBE's is often many powers of ten above the others', and can give false etching), and the face keeps its structure. In a cycle, residues stay on top and block the face, and a solid that their chemical potentials favour is only noted. The precursor was also run by itself, on the steps that all its cycles on this face share, and once more with its metal's carbides, nitrides, oxides and phosphides free to grow and one atomic layer of the film within reach. Any carbon of its own can also become graphite, with no barrier, in a third such run, and in no other. In those three its own O, and its N except on a nitride, are crowded as its other fragments are. No other solid has a surface of its own, so the model can miss the growth of an oxide that ends a real window. The cycles ended sooner only where they repeated exactly, or were very slow to integrate. Any others are marked as still changing if their deposit varied by over 5% plus 0.005 atoms a nm² in the last 30, unless they swing. A swing's mean can depend on the time steps. The metal and each calculated compound of the film's two elements can grow, with no barrier to nucleation or to mixing, though a bare metal atom reaches a compound only through its pure solid, and one atomic layer of the earlier film can react in each cycle, or in the whole of a reactant's run by itself. Many windows rest on that depth. Bare foreign adatoms that are under 1e-20 a site name no solid, unless the face also holds islands of them, or bare carbon chains.", "crowding": "A fragment's binding weakens as in DFT's layers of it, or of one with the same two or more atoms other than H, and steeply beyond the densest, which a small cell can make too sharp for a large ligand. Any other, and NH3, is raised by the layer's spreading pressure times its van der Waals footprint, and if it's volatile by at most its binding. Any attraction in DFT's layers is left out, unless single atoms gather into islands. A gas with a calculated vapour pressure counts as volatile above 1e-4 Pa, a sharp switch that can itself start or stop the growth. Only this cycle's own layers lend their curves, so another cycle on this face may crowd the same fragment differently. A molecule that may lie on top of the layer takes almost no room, so one that evaporates slowly can pile up past a layer. A metal complex's saddle is raised as its reactants are, and any other by the mean of its two sides. There are no hydrogen bonds between unlike species, so NH3 and H2O are hindered too much. In 5678 of our rev-vdW-DF2 calculations of a fragment or a saddle in a layer of another, made after this rule was chosen, the mean rise was 0.52 eV, and 0.80 eV by this rule, whose mean error was 0.50 eV (77% of the rises' mean size). 40% of those layers were of O, CO, Cl or F, and 75% on pure metals. A full layer can jam, since a step's products need their whole size in it, which can give a false lack of growth. Growth can be very sensitive to those sizes: making one residue 7% smaller cut one cycle's a hundredfold, and giving fragments that differ only in H their own sizes, in place of one, moved some onsets by over 200 K, in several functionals alike. The model also assumes that H crowds only H, that bare metal atoms crowd only each other, that a co-reactant's own O, N, halogen, Si, B, Al or Zn species crowd only each other (but for O beside a halide or oxide precursor), and that all the rest crowd each other. In DFT's layers those groups do crowd each other. The assumption stands in for a real layer's defects and for reactions on top of it, so the groups' amounts can add up to more than a real face holds. One further run has a single group. Where a layer was calculated in two cells, and its lone fragment binds more strongly in the wider one than in the narrower, that gain is left out, as is any smaller repulsion. Once off its Al, the alane's amine is crowded with the precursor's residues, on its own layer's curve, but is raised by at most its binding."}, "checks_against_measurements": ["This model missed our pass mark against published processes (70% of each outcome right, and temperatures within 50 K, better than guessing their median and 75% in order). So did an earlier version, whose cases guided its changes. It ran at its own doses, on flat faces, and is fitted to no case, but wasn't built blind to any. Growth counted, self-limited or not, at any temperature that the paper tried, unless one foreign solid stayed favoured. The figures are rev-vdW-DF2's. Its new cases are too few for a pass. Of 6 processes that grew the metal, it grew it in 3, but all of those are just old cases with one more dose. In 6 that grew an oxide or a nitride, it grew no metal, but nothing else either. For 7 precursors, its temperatures of decomposition were a mean 219 K from the published ones (42% of the absolute temperature; +162 K with its sign), or 120 K (23%; +40 K) if their carbon can become graphite, against 85 K for guessing their median. Many of the published ones are only upper bounds, and one is disputed. On the old cases, which are no test of the changes, it grew the metal in 19 of the 24 that did (RPBE in 4, and rev-vdW-DF2 in 2 if every adsorbate crowds every other), and wrongly in 3 of the 11 that didn't. It was off by 78 K (16%; +58 K) in 18 lowest reported temperatures of growth, against 47 K for guessing, and by 267 K (50%; +255 K) in 8 of decomposition, or 126 K (24%; +37 K) with graphite, against 86 K. Temperatures outside 50 to 650 °C count as those ends, and without graphite 9 of the 15 precursors didn't decompose below 650 °C. Most of the processes that grew the metal burn the ligands of Ru, Rh or Ir, and none confirms the model's growth from a chloride, or of a silicide or an aluminide.", "Against the tabulated enthalpies of 26 whole reactions of 12 precursors (halides, carbonyls and RuO₄), for each molecule of precursor, the mean absolute error was 1.57 eV (47% of the mean size) in rev-vdW-DF2, 1.59 (47%) in r²SCAN+rVV10, 1.94 (57%) in optB88-vdW and 1.76 (52%) in RPBE. Every one was too far uphill in every method, so the methods' spread doesn't show this error. VASP repeated three of them in all but RPBE, and was a further 0.05 to 0.36 eV uphill (2% to 13% of the error). In rev-vdW-DF2, 93 differences between them of over 0.3 eV (5.1 on average) were 15% off, and 95% had the right sign. So rev-vdW-DF2 missed our pass mark (0.5 eV and 15%). For 3 that burn two precursors' ligands, the mean absolute error was 5.53 eV (8.9% of the mean size) in rev-vdW-DF2, 4.46 (7.1%) in r²SCAN+rVV10, 5.67 (9.1%) in optB88-vdW and 4.88 (7.8%) in RPBE. So rev-vdW-DF2 missed our pass mark (the same).", "Against 15 barriers of small molecules on Ru, Rh, Ir and NiAl, derived from measurements (three are those of functionals that match molecular beams, one of them RPBE), the mean absolute error was 0.41 eV (46% of the mean size) in rev-vdW-DF2, 0.50 (55%) in r²SCAN+rVV10, 0.35 (39%) in optB88-vdW and 0.16 (18%) in RPBE. On average rev-vdW-DF2 put the 7 from the gas 0.56 eV (77%) too low, the 5 splittings on the surface 0.29 eV (31%) too low and the 3 recombinations 0.28 eV (22%) too high. In rev-vdW-DF2, 29 differences between them of over 0.2 eV (0.87 on average) were 58% off, and 86% had the right sign. So rev-vdW-DF2 missed our pass mark (0.2 eV and 25%, with differences under 50% off and 85% right in sign). RPBE met it. Trends between faces are barely tested. No measured case had a halogen, a precursor or a large ligand, or was on Mo or a silicide.", "Against 9 binding energies of H, O and small molecules on Ru, Rh and Ir, derived from measurements, the mean absolute error was 0.33 eV (29% of the mean size) in rev-vdW-DF2, 0.49 (43%) in r²SCAN+rVV10, 0.33 (29%) in optB88-vdW and 0.29 (25%) in RPBE. In rev-vdW-DF2, all of them were too strong. RPBE's error is mostly that of NH₃ and two alkanes, which it binds too weakly or not at all. In rev-vdW-DF2, 7 differences between them of over 0.2 eV (0.61 on average) were 25% off, and 100% had the right sign. So rev-vdW-DF2 missed our pass mark (0.2 eV and 25%, with differences under 50% off and 85% right in sign). Trends between faces are barely tested. No measured case had a halogen, a precursor or a large ligand, or was on Mo or a compound."], "this_network": {"fragments": 59, "steps": {"with a saddle": 93, "with no saddle on their lowest proposed path": 1}, "layers": 15}, "how_steps_are_given": "Each functional's list is the reaction energy and the barrier (electronic, in eV), and log10 of the rate constant per second at 200, 300 and 400 °C. All are for the bare face, and count from reactants that lie apart, so crowding changes them. A rate is the constant times each reactant's coverage, and a landing's is for one site at its dose's pressure. The bonds and the prefactor are rev-vdW-DF2's, and the prefactor goes with the electronic barrier at 300 °C. The lists of fastest steps rank only scissions, chosen transfers and desorption, and not additions or most other reverse steps, which may be faster.", "cycle": {"simulation": "rev-vdW-DF2's at 400 °C", "outcome": "the cycles deposit an excess of the co-reactant's metal, with solid AlN favoured; the co-reactant by itself, from the clean face, goes on depositing its own metal", "route": "A closed route for one unit of film, which doesn't run at any useful rate. It's pieced together from the commonest steps in any of that simulation's cycles, with a preference for taking up a co-reactant and for ordinary by-products.", "net": {"reaction": "Sc(N(CH3)2)3(g) + 3 AlH3(N(CH3)3)(g) → Al3Sc(s) + 3 N(CH3)3(g) + 3/2 C2H4(g) + 3 HCN(g) + 9 H2(g)", "electronic energy, and free energy at 200, 300 and 400 °C with each gas at 1 bar, in eV": {"rev-vdW-DF2": [6.53, -2.54, -4.14, -5.75], "r²SCAN+rVV10": [7.28, -1.78, -3.38, -5.0], "optB88-vdW": [6.96, -2.11, -3.71, -5.32], "RPBE": [4.94, -4.13, -5.73, -7.34]}, "agreement": "The functionals agree on the sign at 300 °C, where they differ by up to 2.35 eV, or 55% of its mean size.", "by_other_methods": {"about": "Enthalpy at 298 K, partly from measurement. The gases and the solid's free atoms are in each method, in Gaussians, with rev-vdW-DF2's vibrations. The atoms condense by their elements' measured enthalpies of sublimation (CRC Handbook, 2000), and a compound forms from its elements in rev-vdW-DF2. It has no spin–orbit coupling, whose lowering of a heavy atom would put deposition further downhill. No rate or simulation uses it. Against the tabulated enthalpies of 12 reductions of gaseous halides and oxides by H₂, the mean absolute error was 0.46 eV (20% of the mean size) in ωB97M-V, 0.55 (23%) in ωB97M(2) and 0.35 (15%) in CCSD(T). So ωB97M-V missed our pass mark (0.5 eV and 15%). On the 26 reactions by which the slabs' methods were checked, the mean absolute error was 0.72 eV (21% of the mean size) in ωB97M-V, 0.85 (25%) in ωB97M(2) and 0.32 (9.4%) in CCSD(T). On the 3 that burn ligands, the mean absolute error was 1.68 eV (2.7% of the mean size) in ωB97M-V, 1.68 (2.7%) in ωB97M(2) and 0.32 (2.1%) in CCSD(T) (on the 1 that gave a value). No scored case had Rh or Ir.", "enthalpy_at_25_°C_eV": {"CCSD(T)": 5.06, "ωB97M-V": 5.38, "ωB97M(2)": 5.19}}}, "doses": [{"dose": "Sc(N(CH3)2)3", "sum": "Sc(N(CH3)2)3(g) + 3 Al* → Al3Sc(s) + 3 HCN(g) + 15/2 H2(g) + 3/2 C2*", "steps": [{"step": "Sc(N(CH3)2)3(g) → Sc(N(CH3)2)3*", "rev-vdW-DF2": [-2.76, 0.0, -2.1, 0.1, 1.5], "r²SCAN+rVV10": [-2.94, 0.0, -3.2, -0.9, 0.7], "optB88-vdW": [-2.93, 0.0, -3.0, -0.7, 0.9], "RPBE": [-0.75, 0.0, 3.2, 2.7, 1.9]}, {"step": "Sc(N(CH3)2)3* → Sc(CH3NCH2)(N(CH3)2)2* + H*", "rev-vdW-DF2": [-0.02, 0.75, 6.7, 7.8, 8.6], "r²SCAN+rVV10": [-0.12, 0.79, 6.2, 7.4, 8.3], "optB88-vdW": [0.06, 0.81, 6.0, 7.3, 8.1], "RPBE": [0.18, 0.91, 5.0, 6.4, 7.4], "bonds_at_the_saddle": "C–H 1.75 Å", "log10_prefactor": 14.4}, {"step": "Sc(CH3NCH2)(N(CH3)2)2* → Sc(N(CH3)2)2* + CH3NCH2*", "rev-vdW-DF2": [-0.26, 0.42, 8.5, 9.3, 9.9], "r²SCAN+rVV10": [-0.31, 0.44, 8.3, 9.1, 9.7], "optB88-vdW": [-0.23, 0.44, 8.4, 9.2, 9.8], "RPBE": [-0.18, 0.24, 10.4, 10.9, 11.2], "bonds_at_the_saddle": "Sc–N 3.30 Å", "log10_prefactor": 13.0}, {"step": "Sc(N(CH3)2)2* → Sc(CH3NCH2)(N(CH3)2)* + H*", "rev-vdW-DF2": [-0.03, 0.82, 5.8, 7.1, 8.0], "r²SCAN+rVV10": [-0.05, 0.89, 5.1, 6.5, 7.5], "optB88-vdW": [-0.02, 0.86, 5.4, 6.7, 7.7], "RPBE": [0.16, 0.94, 4.5, 6.0, 7.1], "bonds_at_the_saddle": "C–H 1.78 Å", "log10_prefactor": 14.3}, {"step": "Sc(CH3NCH2)(N(CH3)2)* → Sc(N(CH3)2)* + CH3NCH2*", "rev-vdW-DF2": [0.2, 1.0, 1.9, 3.8, 5.1], "r²SCAN+rVV10": [0.15, 1.1, 0.8, 2.9, 4.3], "optB88-vdW": [0.24, 1.0, 1.9, 3.8, 5.1], "RPBE": [0.24, 1.03, 1.6, 3.6, 4.9], "bonds_at_the_saddle": "Sc–C 2.81 Å", "log10_prefactor": 12.6}, {"step": "Sc(N(CH3)2)* → Sc(CH3NCH2)* + H*", "rev-vdW-DF2": [0.01, 0.9, 4.7, 6.2, 7.2], "r²SCAN+rVV10": [0.04, 1.02, 3.5, 5.2, 6.4], "optB88-vdW": [0.01, 0.91, 4.6, 6.1, 7.1], "RPBE": [0.17, 0.99, 3.8, 5.4, 6.6], "bonds_at_the_saddle": "C–H 1.86 Å", "log10_prefactor": 14.1}, {"step": "Sc(CH3NCH2)* → Sc* + CH3NCH2*", "rev-vdW-DF2": [0.44, 0.98, 2.2, 4.0, 5.3], "r²SCAN+rVV10": [0.44, 1.04, 1.6, 3.5, 4.8], "optB88-vdW": [0.45, 0.96, 2.4, 4.2, 5.4], "RPBE": [0.53, 1.08, 1.2, 3.1, 4.5], "bonds_at_the_saddle": "Sc–N 2.21 Å", "log10_prefactor": 12.6}, {"step": "CH3NCH2* → CH3NCH* + H*", "times": "3", "rev-vdW-DF2": [0.09, 0.61, 7.7, 8.7, 9.3], "r²SCAN+rVV10": [0.1, 0.67, 7.1, 8.2, 8.9], "optB88-vdW": [0.07, 0.63, 7.5, 8.5, 9.2], "RPBE": [0.13, 0.65, 7.3, 8.3, 9.0], "bonds_at_the_saddle": "C–H 1.62 Å", "log10_prefactor": 14.1}, {"step": "CH3NCH* → CH3N* + CH*", "times": "3", "rev-vdW-DF2": [-0.6, 0.8, 5.4, 6.7, 7.7], "r²SCAN+rVV10": [-0.79, 0.77, 5.6, 6.9, 7.9], "optB88-vdW": [-0.72, 0.73, 6.0, 7.3, 8.2], "RPBE": [-0.42, 0.94, 3.8, 5.5, 6.6], "bonds_at_the_saddle": "C–N 2.02 Å", "log10_prefactor": 13.7}, {"step": "CH3N* → CH2N* + H*", "times": "3", "rev-vdW-DF2": [0.66, 0.95, 4.4, 5.9, 7.0], "r²SCAN+rVV10": [0.74, 1.02, 3.7, 5.3, 6.4], "optB88-vdW": [0.65, 0.98, 4.1, 5.6, 6.7], "RPBE": [0.72, 1.02, 3.6, 5.3, 6.4], "bonds_at_the_saddle": "C–H 1.79 Å", "log10_prefactor": 14.2}, {"step": "CH2N* → HCN* + H*", "times": "3", "rev-vdW-DF2": [0.25, 1.0, 3.6, 5.1, 6.3], "r²SCAN+rVV10": [0.11, 1.0, 3.5, 5.1, 6.2], "optB88-vdW": [0.2, 1.02, 3.3, 4.9, 6.1], "RPBE": [0.44, 1.08, 2.7, 4.5, 5.7], "bonds_at_the_saddle": "C–H 1.59 Å", "log10_prefactor": 13.9}, {"step": "HCN* → HCN(g)", "times": "3", "rev-vdW-DF2": [1.74, 1.74, -1.3, 1.8, 4.1], "r²SCAN+rVV10": [1.94, 1.94, -3.4, 0.1, 2.6], "optB88-vdW": [1.8, 1.8, -2.0, 1.3, 3.6], "RPBE": [0.9, 0.9, 7.7, 9.3, 10.4], "log10_prefactor": 17.1}, {"step": "2 CH* → C2H2*", "times": "3/2", "rev-vdW-DF2": [-0.45, 0.61, 6.1, 7.3, 8.1], "r²SCAN+rVV10": [-0.24, 0.81, 3.9, 5.5, 6.5], "optB88-vdW": [-0.34, 0.67, 5.4, 6.7, 7.6], "RPBE": [-0.64, 0.54, 6.8, 7.9, 8.6], "bonds_at_the_saddle": "C–C 2.39 Å", "log10_prefactor": 12.6}, {"step": "C2H2* → CHC* + H*", "times": "3/2", "rev-vdW-DF2": [0.38, 1.45, -0.4, 2.0, 3.7], "r²SCAN+rVV10": [0.25, 1.52, -1.2, 1.4, 3.2], "optB88-vdW": [0.35, 1.47, -0.7, 1.8, 3.5], "RPBE": [0.59, 1.52, -1.3, 1.3, 3.1], "bonds_at_the_saddle": "C–H 1.57 Å", "log10_prefactor": 14.7}, {"step": "CHC* → C2* + H*", "times": "3/2", "rev-vdW-DF2": [-0.21, 0.88, 5.0, 6.4, 7.5], "r²SCAN+rVV10": [-0.19, 1.01, 3.7, 5.4, 6.5], "optB88-vdW": [-0.26, 0.89, 4.9, 6.4, 7.4], "RPBE": [-0.07, 0.99, 3.9, 5.5, 6.7], "bonds_at_the_saddle": "C–H 1.58 Å", "log10_prefactor": 14.2}, {"step": "2 H* → H2*", "times": "15/2", "note": "Its top is the highest of several saddles.", "rev-vdW-DF2": [0.59, 1.05, 2.3, 4.3, 5.6], "r²SCAN+rVV10": [0.71, 1.14, 1.3, 3.5, 4.9], "optB88-vdW": [0.6, 1.1, 1.8, 3.8, 5.2], "RPBE": [0.52, 1.03, 2.5, 4.4, 5.8], "bonds_at_the_saddle": "H–H 1.01 Å", "log10_prefactor": 13.5}, {"step": "H2* → H2(g)", "times": "15/2", "rev-vdW-DF2": [0.28, 0.28, 11.8, 12.1, 12.3], "r²SCAN+rVV10": [0.3, 0.3, 11.5, 11.9, 12.2], "optB88-vdW": [0.27, 0.27, 11.9, 12.2, 12.4], "RPBE": [0.09, 0.09, 13.0, 13.1, 13.1], "log10_prefactor": 14.6}, {"step": "Sc* → Sc(s)", "reaction_energy_eV": {"rev-vdW-DF2": -0.43, "r²SCAN+rVV10": -0.4, "optB88-vdW": -0.45, "RPBE": -0.41}}, {"step": "1/3 Sc(s) + Al* → 1/3 Al3Sc(s)", "times": "3", "reaction_energy_eV": {"rev-vdW-DF2": -0.69, "r²SCAN+rVV10": -0.7, "optB88-vdW": -0.63, "RPBE": -0.69}}]}, {"dose": "AlH3(N(CH3)3)", "sum": "3 AlH3(N(CH3)3)(g) + 3/2 C2* → 3 Al* + 3 N(CH3)3(g) + 3/2 C2H4(g) + 3/2 H2(g)", "steps": [{"step": "AlH3(N(CH3)3)(g) → AlH3(N(CH3)3)*", "times": "3", "rev-vdW-DF2": [-1.5, 0.0, 4.9, 4.9, 4.9], "r²SCAN+rVV10": [-1.63, 0.0, 4.9, 4.9, 4.9], "optB88-vdW": [-1.5, 0.0, 4.9, 4.9, 4.9], "RPBE": [-0.69, 0.0, 4.9, 4.9, 4.9]}, {"step": "AlH3(N(CH3)3)* → AlH2(N(CH3)3)* + H*", "times": "3", "note": "Its lowest proposed path had no saddle. Any further barrier is the height of a pose on that path over the lowest one.", "rev-vdW-DF2": [-0.47, 0.0, 13.0, 13.1, 13.1], "r²SCAN+rVV10": [-0.5, 0.0, 13.0, 13.1, 13.1], "optB88-vdW": [-0.45, 0.0, 13.0, 13.1, 13.1], "RPBE": [-0.44, 0.0, 13.0, 13.1, 13.1], "log10_prefactor": 13.1}, {"step": "AlH2(N(CH3)3)* → AlH(N(CH3)3)* + H*", "times": "3", "rev-vdW-DF2": [-0.03, 0.39, 9.3, 10.0, 10.4], "r²SCAN+rVV10": [-0.12, 0.34, 9.9, 10.5, 10.8], "optB88-vdW": [0.01, 0.45, 8.8, 9.5, 10.0], "RPBE": [0.03, 0.42, 9.1, 9.8, 10.3], "bonds_at_the_saddle": "Al–H 1.98 Å", "log10_prefactor": 13.4}, {"step": "AlH(N(CH3)3)* → AlH* + N(CH3)3*", "times": "3", "rev-vdW-DF2": [0.01, 0.58, 7.8, 8.8, 9.5], "r²SCAN+rVV10": [-0.01, 0.62, 7.4, 8.5, 9.2], "optB88-vdW": [-0.02, 0.54, 8.2, 9.2, 9.8], "RPBE": [0.07, 0.4, 9.7, 10.4, 10.8], "bonds_at_the_saddle": "Al–N 3.19 Å", "log10_prefactor": 13.9}, {"step": "N(CH3)3* → N(CH3)3(g)", "times": "3", "rev-vdW-DF2": [1.02, 1.02, 6.6, 8.2, 9.4], "r²SCAN+rVV10": [1.1, 1.1, 5.8, 7.6, 8.8], "optB88-vdW": [1.09, 1.09, 5.9, 7.6, 8.9], "RPBE": [0.22, 0.22, 13.0, 13.1, 13.1], "log10_prefactor": 17.2}, {"step": "AlH* → Al* + H*", "times": "3", "rev-vdW-DF2": [-0.26, 0.33, 9.8, 10.3, 10.7], "r²SCAN+rVV10": [-0.28, 0.41, 8.9, 9.6, 10.1], "optB88-vdW": [-0.23, 0.36, 9.4, 10.0, 10.5], "RPBE": [-0.19, 0.42, 8.9, 9.6, 10.1], "bonds_at_the_saddle": "Al–H 2.21 Å", "log10_prefactor": 13.2}, {"step": "C2* + H* → CHC*", "times": "3/2", "rev-vdW-DF2": [0.21, 1.09, 1.6, 3.6, 5.0], "r²SCAN+rVV10": [0.19, 1.19, 0.6, 2.8, 4.3], "optB88-vdW": [0.26, 1.14, 1.1, 3.2, 4.7], "RPBE": [0.07, 1.06, 1.9, 3.9, 5.3], "bonds_at_the_saddle": "C–H 1.58 Å", "log10_prefactor": 13.2}, {"step": "CHC* + H* → C2H2*", "times": "3/2", "rev-vdW-DF2": [-0.38, 1.07, 2.3, 4.2, 5.6], "r²SCAN+rVV10": [-0.25, 1.27, 0.1, 2.5, 4.1], "optB88-vdW": [-0.35, 1.12, 1.7, 3.8, 5.2], "RPBE": [-0.59, 0.94, 3.7, 5.4, 6.6], "bonds_at_the_saddle": "C–H 1.57 Å", "log10_prefactor": 13.6}, {"step": "C2H2* + H* → CH2CH*", "times": "3/2", "rev-vdW-DF2": [0.28, 0.72, 5.4, 6.8, 7.7], "r²SCAN+rVV10": [0.3, 0.78, 4.7, 6.2, 7.2], "optB88-vdW": [0.32, 0.78, 4.8, 6.2, 7.3], "RPBE": [0.27, 0.73, 5.3, 6.6, 7.6], "bonds_at_the_saddle": "C–H 1.44 Å", "log10_prefactor": 13.1}, {"step": "CH2CH* + H* → C2H4*", "times": "3/2", "rev-vdW-DF2": [-0.2, 0.81, 4.3, 5.8, 6.9], "r²SCAN+rVV10": [-0.21, 0.88, 3.6, 5.2, 6.4], "optB88-vdW": [-0.18, 0.85, 3.9, 5.5, 6.6], "RPBE": [-0.33, 0.76, 4.8, 6.3, 7.3], "bonds_at_the_saddle": "C–H 1.74 Å", "log10_prefactor": 13.0}, {"step": "C2H4* → C2H4(g)", "times": "3/2", "rev-vdW-DF2": [0.99, 0.99, 6.5, 8.3, 9.5], "r²SCAN+rVV10": [1.14, 1.14, 4.9, 6.9, 8.3], "optB88-vdW": [0.96, 0.96, 6.8, 8.5, 9.7], "RPBE": [0.26, 0.26, 13.0, 13.1, 13.1], "log10_prefactor": 17.0}, {"step": "2 H* → H2*", "times": "3/2", "values": "as above"}, {"step": "H2* → H2(g)", "times": "3/2", "values": "as above"}]}]}, "competing_reactions": {"fastest_steps_of_each_reactant_and_ligand": {"Sc(N(CH3)2)3*": [{"step": "Sc(N(CH3)2)3* → Sc(CH3NCH2)(N(CH3)2)2* + H*", "values": "as above"}, {"step": "Sc(N(CH3)2)3* → Sc(N(CH3)2)2* + N(CH3)2*", "rev-vdW-DF2": [0.18, 0.74, 6.0, 7.3, 8.3], "r²SCAN+rVV10": [0.12, 0.74, 6.0, 7.3, 8.3], "optB88-vdW": [0.27, 0.82, 5.2, 6.6, 7.7], "RPBE": [0.24, 0.48, 8.8, 9.6, 10.2], "bonds_at_the_saddle": "Sc–N 3.93 Å", "log10_prefactor": 13.8}, {"step": "Sc(N(CH3)2)3* + H* → Sc(N(CH3)2)2* + HN(CH3)2*", "note": "Its top is the highest of several saddles.", "rev-vdW-DF2": [0.24, 1.01, 3.2, 5.1, 6.4], "r²SCAN+rVV10": [0.19, 1.06, 2.7, 4.6, 6.0], "optB88-vdW": [0.39, 1.1, 2.2, 4.3, 5.7], "RPBE": [0.05, 0.94, 4.0, 5.7, 7.0], "bonds_at_the_saddle": "Sc–N 2.13 Å, N–H 1.54 Å", "log10_prefactor": 14.0}, {"step": "Sc(N(CH3)2)3* → Sc(N(CH3)2)3(g)", "rev-vdW-DF2": [2.76, 2.76, -8.5, -3.6, -0.1], "r²SCAN+rVV10": [2.94, 2.94, -10.4, -5.2, -1.5], "optB88-vdW": [2.93, 2.93, -10.4, -5.1, -1.4], "RPBE": [0.75, 0.75, 12.9, 13.1, 13.1], "log10_prefactor": 20.7}], "AlH3(N(CH3)3)*": [{"step": "AlH3(N(CH3)3)* → AlH2(N(CH3)3)* + H*", "values": "as above"}, {"step": "AlH3(N(CH3)3)* → AlH3* + N(CH3)3*", "rev-vdW-DF2": [-0.04, 0.65, 7.0, 8.2, 9.0], "r²SCAN+rVV10": [-0.02, 0.76, 5.9, 7.2, 8.2], "optB88-vdW": [-0.02, 0.63, 7.3, 8.4, 9.2], "RPBE": [0.14, 0.52, 8.5, 9.4, 10.0], "bonds_at_the_saddle": "Al–N 3.50 Å", "log10_prefactor": 13.9}, {"step": "AlH3(N(CH3)3)* → AlH3(N(CH3)3)(g)", "rev-vdW-DF2": [1.5, 1.5, 1.8, 4.4, 6.2], "r²SCAN+rVV10": [1.63, 1.63, 0.4, 3.3, 5.3], "optB88-vdW": [1.5, 1.5, 1.8, 4.4, 6.2], "RPBE": [0.69, 0.69, 10.4, 11.5, 12.2], "log10_prefactor": 17.6}], "N(CH3)2*": [{"step": "N(CH3)2* → CH3NCH2* + H*", "rev-vdW-DF2": [-0.46, 0.77, 6.2, 7.4, 8.2], "r²SCAN+rVV10": [-0.55, 0.83, 5.5, 6.8, 7.7], "optB88-vdW": [-0.45, 0.81, 5.7, 7.0, 7.8], "RPBE": [-0.24, 0.92, 4.6, 6.0, 7.0], "bonds_at_the_saddle": "C–H 1.75 Å", "log10_prefactor": 14.1}], "N(CH3)3*": [{"step": "N(CH3)3* → N(CH3)3(g)", "values": "as above"}, {"step": "N(CH3)3* → CH3N(CH2)CH3* + H*", "rev-vdW-DF2": [-0.01, 1.23, 1.7, 3.7, 5.1], "r²SCAN+rVV10": [-0.04, 1.33, 0.7, 2.8, 4.4], "optB88-vdW": [0.0, 1.29, 1.1, 3.2, 4.7], "RPBE": [0.23, 1.42, -0.2, 2.1, 3.7], "bonds_at_the_saddle": "C–H 1.65 Å", "log10_prefactor": 14.6}]}, "the_precursor_alone": {"about": "One dose and purge of the precursor on the clean face at 400 °C, in rev-vdW-DF2's simulation.", "gases_given_off_less_taken_up_per_nm2": {"H2(g)": 14, "[Sc(N(CH3)2)3]2(g)": -0.7, "Sc(N(CH3)2)3(g)": -0.15, "C2H4(g)": 0.054, "C2H2(g)": 0.029, "HCN(g)": 0.025, "CH3NCH2(g)": 0.014}, "left_on_each_nm2": {"N*": 4.6, "C2*": 4.2, "C*": 0.7, "Al*": 0.072}, "one_of_its_routes": "4 Al3Sc(s) + [Sc(N(CH3)2)3]2(g) → 6 ScAl2(s) + 18 H2(g) + 6 C2* + 6 N*", "steps": [{"step": "[Sc(N(CH3)2)3]2(g) → 2 Sc(N(CH3)2)3*", "rev-vdW-DF2": [-3.09, 0.0, 3.6, 3.6, 3.6], "r²SCAN+rVV10": [-3.24, 0.0, 3.6, 3.6, 3.6], "optB88-vdW": [-3.27, 0.0, 3.6, 3.6, 3.6], "RPBE": [-0.07, 0.0, -6.4, -7.7, -9.3]}, {"step": "Sc(N(CH3)2)3* → Sc(CH3NCH2)(N(CH3)2)2* + H*", "times": "2", "values": "as above"}, {"step": "Sc(CH3NCH2)(N(CH3)2)2* → Sc(N(CH3)2)2* + CH3NCH2*", "times": "2", "values": "as above"}, {"step": "Sc(N(CH3)2)2* → Sc(CH3NCH2)(N(CH3)2)* + H*", "times": "2", "values": "as above"}, {"step": "Sc(CH3NCH2)(N(CH3)2)* → Sc(N(CH3)2)* + CH3NCH2*", "times": "2", "values": "as above"}, {"step": "Sc(N(CH3)2)* → Sc(CH3NCH2)* + H*", "times": "2", "values": "as above"}, {"step": "Sc(CH3NCH2)* → Sc* + CH3NCH2*", "times": "2", "values": "as above"}, {"step": "CH3NCH2* → CH3NCH* + H*", "times": "6", "values": "as above"}, {"step": "CH3NCH* → CH3N* + CH*", "times": "6", "values": "as above"}, {"step": "CH3N* → CH2N* + H*", "times": "6", "values": "as above"}, {"step": "CH2N* → HCN* + H*", "times": "6", "values": "as above"}, {"step": "HCN* → CH* + N*", "times": "6", "rev-vdW-DF2": [-0.53, 0.59, 7.3, 8.4, 9.1], "r²SCAN+rVV10": [-0.58, 0.62, 7.1, 8.2, 9.0], "optB88-vdW": [-0.65, 0.53, 8.0, 9.0, 9.6], "RPBE": [-0.47, 0.72, 6.0, 7.3, 8.2], "bonds_at_the_saddle": "C–N 2.14 Å", "log10_prefactor": 13.6}, {"step": "2 CH* → C2H2*", "times": "6", "values": "as above"}, {"step": "C2H2* → CHC* + H*", "times": "6", "values": "as above"}, {"step": "CHC* → C2* + H*", "times": "6", "values": "as above"}, {"step": "2 H* → H2*", "times": "18", "values": "as above"}, {"step": "H2* → H2(g)", "times": "18", "values": "as above"}, {"step": "Sc* → Sc(s)", "times": "2", "values": "as above"}, {"step": "Al3Sc(s) → ScAl2(s) + Al*", "times": "4", "reaction_energy_eV": {"rev-vdW-DF2": 0.48, "r²SCAN+rVV10": 0.39, "optB88-vdW": 0.41, "RPBE": 0.42}}, {"step": "1/2 Sc(s) + Al* → 1/2 ScAl2(s)", "times": "4", "reaction_energy_eV": {"rev-vdW-DF2": -0.8, "r²SCAN+rVV10": -0.86, "optB88-vdW": -0.74, "RPBE": -0.82}}]}, "by_thermodynamics": {"about": "Each reactant's most favourable overall reaction by itself or with the film, whatever its rate, among the calculated solids and this network's gases, by rev-vdW-DF2's free energy at 300 °C.", "Sc(N(CH3)2)3": {"reaction": "16/3 Al3Sc(s) + [Sc(N(CH3)2)3]2(g) → 4 Al4C3(s) + 4/3 ScH2(s) + 6 ScN(s) + 50/3 H2(g)", "electronic energy, and free energy at 200, 300 and 400 °C with each gas at 1 bar, in eV": {"rev-vdW-DF2": [-13.16, -24.7, -26.25, -27.86], "r²SCAN+rVV10": [-14.55, -26.09, -27.64, -29.25], "optB88-vdW": [-15.9, -27.44, -28.99, -30.6], "RPBE": [-5.97, -17.51, -19.07, -20.67]}, "agreement": "The functionals agree on the sign at 300 °C, where they differ by up to 9.92 eV, or 39% of its mean size."}, "AlH3(N(CH3)3)": {"reaction": "Al3Sc(s) + AlH3(N(CH3)3)(g) → Al4C3(s) + ScN(s) + 6 H2(g)", "electronic energy, and free energy at 200, 300 and 400 °C with each gas at 1 bar, in eV": {"rev-vdW-DF2": [-2.34, -5.94, -6.46, -7.01], "r²SCAN+rVV10": [-2.58, -6.18, -6.71, -7.25], "optB88-vdW": [-2.86, -6.46, -6.99, -7.53], "RPBE": [-0.95, -4.55, -5.07, -5.62]}, "agreement": "The functionals agree on the sign at 300 °C, where they differ by up to 1.92 eV, or 30% of its mean size."}}, "decomposition_in_the_gas": {"method": "Single points in Gaussian bases in our DFT code, on PBE0-D3(BJ) structures, for the single steps that a search with the learned potential OrbMol-v2 found likeliest. Saddles have transition-state theory's rates, and bonds that break without one a ceiling, from rejoining at every collision. The rates are for 10 Pa of the vapour in 100 Pa of N2, and are forward ones alone, so less is lost where the products rejoin. Surfaces, chains and routes of several steps aren't counted, and can be far faster. Against 5 measured rates of silanes' and aluminium alkyls' eliminations at high pressure, the rates were off by a mean factor of 18.1 in ωB97M-V, 19.8 in PBE0-D3(BJ) and 86.0 in r²SCAN-D4. As free-energy barriers, in ωB97M-V, 8 differences between them of over 0.2 eV (0.68 on average) were 29% off, and 100% had the right sign. So ωB97M-V missed our pass mark (tenfold, with differences under 50% off and 85% right in sign). No transition metal's rate was checked, nor the slowing at low pressure. These rates aren't in the simulation.", "Sc(N(CH3)2)3": {"fastest_at_400_°C": "Sc(N(CH3)2)3 → ScH(N(CH3)2)2 + CH3NCH2", "doubts": ["These are the rates of the route through single Sc(N(CH3)2)3 alone, and neither the vapour's rate nor a ceiling on it: at 300 °C it's mostly oligomers, which may decompose far faster by themselves."], "log10 of the calculated channels' forward rate per second at 200, 300 and 400 °C": {"ωB97M-V": [-8.9, -2.8, 1.4], "PBE0-D3(BJ)": [-10.2, -3.9, 0.6], "r²SCAN-D4": [-9.3, -3.1, 1.2], "ωB97M(2)": [-10.0, -3.7, 0.7], "CCSD(T)": [-9.9, -3.6, 0.8]}, "notes_on_the_results": {"doubts": ["The splitting of Sc2(N(CH3)2)6 isn't counted as decomposition. In ωB97M-V, under 0.1% of the formula units in 10 Pa are single Sc(N(CH3)2)3 at 100 °C, and under 0.1% at 400 °C. The total lacks their reactions with each other, and the oligomers' own channels."]}}, "AlH3(N(CH3)3)": {"fastest_at_400_°C": "AlH3(N(CH3)3) → AlH3 + N(CH3)3", "log10 of a ceiling on the calculated channels' forward rate per second at 200, 300 and 400 °C": {"ωB97M-V": [2.3, 4.2, 5.3], "PBE0-D3(BJ)": [2.3, 4.2, 5.3], "r²SCAN-D4": [2.0, 4.1, 5.2], "ωB97M(2)": [2.2, 4.2, 5.3], "CCSD(T)": [2.1, 4.1, 5.3]}}}}, "simulated_growth": {"about": "Simulated every 25 °C. Growth is the metal's atoms a nm² in the last cycle, and counts from 0.15. It's unlimited, as in chemical vapour deposition, if it's over 30 or if a dose of the precursor by itself still deposits over a quarter as much after 200 to 1,900 s of it, on the shared steps, which lack any traps or routes that this cycle's add. That deposit may then still be changing, by tenfold or more. What one reactant deposits otherwise is named at about that share, and etching is a net loss of the metal. Such rates assume an endless supply of gas. Self-limited growth needn't be saturated, since the cycle may clear the residues that stop a reactant by itself. A window is where growth is self-limited, the metal's share of the deposit is within 9 at.% of the film's, the precursor doesn't go on depositing with its residues, and no foreign solid is named. One is named only if it's favoured at the end of every dose (in unlimited growth, of the precursor's), among the elements and the incomplete set of compounds, nearly all binary, that were calculated. The face also has to hold over one atom a nm² of each of its foreign elements, even if only in whole ligands, so a solid may be favoured within a window too. Of several, the one that gains most for each of its atoms is named, though another may be more stable. Where the cycles swing, and no solid passes that test in all of them, one that passes it in over half of them is named. All four functionals put every checked deposition from a halide, a carbonyl or RuO4 too far uphill, by about half of its enthalpy's mean size, so a lack of growth, or etching, may be false even where they agree.", "doubt": "Any metal from the precursor by itself grows at this compound face's rates, though it would soon cover the face, so such growth may be false. The precursor's carbon has no sink in the model's main runs, so any that stays shuts the face, and limits the growth by assumption. A lack of deposition by the precursor alone, or a window's upper end, is therefore no sign that it's stable. In the other limit, if its carbon can also become graphite with no barrier, which may be too easy, the precursor alone first goes on depositing at 550 °C in rev-vdW-DF2. Only bare C atoms and chains become graphite, so any other fragments can jam the face, and delay that by over 100 K. At 400 °C in rev-vdW-DF2 the cycles don't settle, but swing, and their mean is given. Such swings need the model's uniform layer, and may not be real. Near or below the simulated amounts of C* and N*, DFT's layers rebuild the face or react, so their saturation is unsure, and a real face may go on reacting.", "rev-vdW-DF2": {"outcomes": {"50 to 125 °C": "the cycles deposit an excess of the co-reactant's metal, with solid AlN favoured; the co-reactant by itself, from the clean face, goes on depositing its own metal", "150 to 250 °C": "no growth of Al3Sc, with solid AlN favoured; the co-reactant by itself, from the clean face, goes on depositing its own metal", "275 to 300 °C": "no growth of Al3Sc, with solid AlN favoured", "325 to 350 °C": "no growth of Al3Sc, with solid AlN favoured; the co-reactant by itself, from the clean face, goes on depositing its own metal", "375 to 400 °C": "the cycles deposit an excess of the co-reactant's metal, with solid AlN favoured; the co-reactant by itself, from the clean face, goes on depositing its own metal", "425 to 650 °C": "the cycles deposit an excess of the co-reactant's metal, off the film's composition, with solid AlN favoured; the co-reactant by itself, from the clean face, goes on depositing its own metal"}, "°C": [100, 150, 200, 250, 300, 350, 400], "Sc in a cycle": [0, 0.0089, 0, 0, 0, 0, 0.041], "Al in a cycle": [230000, 0, 0, 0, 0, 0, 1700], "Sc from the precursor alone, with no sink for its carbon": [0, 0, 0, 0, 0, 0, 0], "Sc from the precursor alone, if its residues can form solids, and its carbon graphite, with no barrier": [0, 0.019, 0, 0.0078, 0, 0, 0], "atoms from AlH3(N(CH3)3) alone, in one dose after a long exposure of the clean face": [230000, 2000000, 9000000, 7900000, 0, 99, 6300], "still_changing_in_the_last_cycle": "125 to 150 °C", "earlier_cycles_that_did_grow_where_the_last_doesn't,_if_ten_or_more": {"150 °C": 15, "175 °C": 10}, "where_the_layer_swings_from_cycle_to_cycle_so_that_the_last_ones'_mean_is_given": "400 to 425 °C", "C left in broken ligands by its first dose": [6.0, 8.7, 9.0, 9.2, 9.2, 9.1, 9.1], "at_350_°C_where_the_cycles_give_no_growth": {"left_on_each_nm2": {"N*": 16, "Al*": 14, "C2*": 6.4, "C*": 0.76}, "most_limiting_step": "The face is still slowly filling with C, of which the doses remove less than they bring."}}, "r²SCAN+rVV10": {"outcomes": {"50 °C": "the cycles deposit an excess of the co-reactant's metal, with solid Al4C3 favoured; the co-reactant by itself, from the clean face, goes on depositing its own metal", "75 to 150 °C": "the cycles deposit an excess of the co-reactant's metal, with solid AlN favoured; the co-reactant by itself, from the clean face, goes on depositing its own metal", "175 to 400 °C": "no growth of Al3Sc, with solid AlN favoured; the co-reactant by itself, from the clean face, goes on depositing its own metal", "425 to 450 °C": "the cycles deposit an excess of the co-reactant's metal, with solid AlN favoured; the co-reactant by itself, from the clean face, goes on depositing its own metal", "475 to 650 °C": "the cycles deposit an excess of the co-reactant's metal, off the film's composition, with solid AlN favoured; the co-reactant by itself, from the clean face, goes on depositing its own metal"}, "°C": [100, 150, 200, 250, 300, 350, 400], "Sc in a cycle": [0, 0.02, 0, 0, 0, 0, 0], "Al in a cycle": [64000, 610000, 0, 0, 0, 0, 0], "Sc from the precursor alone, with no sink for its carbon": [0.011, 0, 0, 0, 0, 0, 0], "Sc from the precursor alone, if its residues can form solids, and its carbon graphite, with no barrier": [0.011, 0, 0.022, 0, 0.022, 0, 0], "atoms from AlH3(N(CH3)3) alone, in one dose after a long exposure of the clean face": [64000, 690000, 4200000, 12000000, 29, 13, 27], "still_changing_in_the_last_cycle": "175 °C", "earlier_cycles_that_did_grow_where_the_last_doesn't,_if_ten_or_more": {"175 °C": 19}, "where_the_layer_swings_from_cycle_to_cycle_so_that_the_last_ones'_mean_is_given": "425 to 475 °C", "C left in broken ligands by its first dose": [5.8, 7.6, 8.5, 8.8, 9.0, 8.9, 8.8], "at_400_°C_where_the_cycles_give_no_growth": {"left_on_each_nm2": {"N*": 16, "Al*": 14, "C2*": 4.7, "C*": 3.2}, "most_limiting_step": "None was found within a few cycles, but making AlH3(N(CH3)3)* → AlH2(N(CH3)3)* + H* ten times faster both ways helps later. Over the last 20 of 200 more cycles the mean growth is 0.0022 with that haste, and 0.00036 without. No other step was followed so long."}}, "optB88-vdW": {"outcomes": {"50 to 125 °C": "the cycles deposit an excess of the co-reactant's metal, with solid AlN favoured; the co-reactant by itself, from the clean face, goes on depositing its own metal", "150 to 225 °C": "no growth of Al3Sc, with solid AlN favoured; the co-reactant by itself, from the clean face, goes on depositing its own metal", "250 to 350 °C": "no growth of Al3Sc, with solid AlN favoured", "375 to 400 °C": "no growth of Al3Sc, with solid AlN favoured; the co-reactant by itself, from the clean face, goes on depositing its own metal", "425 to 475 °C": "the cycles deposit an excess of the co-reactant's metal, with solid AlN favoured; the co-reactant by itself, from the clean face, goes on depositing its own metal", "500 to 650 °C": "the cycles deposit an excess of the co-reactant's metal, off the film's composition, with solid AlN favoured; the co-reactant by itself, from the clean face, goes on depositing its own metal"}, "°C": [100, 150, 200, 250, 300, 350, 400], "Sc in a cycle": [0, 0.011, 0, 0, 0, 0, 0], "Al in a cycle": [29000, 0, 0, 0, 0, 0, 0], "Sc from the precursor alone, with no sink for its carbon": [0, 0, 0, 0, 0, 0, 0], "Sc from the precursor alone, if its residues can form solids, and its carbon graphite, with no barrier": [0, 0.017, 0, 0.014, 0, 0, 0], "atoms from AlH3(N(CH3)3) alone, in one dose after a long exposure of the clean face": [29000, 300000, 1800000, 0, 0, 0, 11], "still_changing_in_the_last_cycle": "125 to 150 and 425 °C", "earlier_cycles_that_did_grow_where_the_last_doesn't,_if_ten_or_more": {"150 °C": 20}, "where_the_layer_swings_from_cycle_to_cycle_so_that_the_last_ones'_mean_is_given": "450 to 500 °C", "C left in broken ligands by its first dose": [5.9, 8.6, 8.9, 9.2, 9.2, 9.1, 9.1], "at_400_°C_where_the_cycles_give_no_growth": {"left_on_each_nm2": {"N*": 16, "Al*": 14, "C2*": 6.2, "C*": 1.1}, "most_limiting_step": "None was found within a few cycles, but making CH3NCH2* → CH3NCH2(g) ten times faster both ways helps later. Over the last 20 of 200 more cycles the mean growth is 0.0013 with that haste, and 0.00014 without. No other step was followed so long."}}, "RPBE": {"outcomes": {"50 to 150 °C": "the cycles deposit an excess of the co-reactant's metal; the co-reactant by itself, from the clean face, goes on depositing its own metal", "175 °C": "the cycles deposit an excess of the co-reactant's metal, off the film's composition; the co-reactant by itself, from the clean face, goes on depositing its own metal", "200 to 250 °C": "the cycles deposit an excess of the co-reactant's metal, off the film's composition; the co-reactant by itself, from the clean face, goes on depositing its own metal; the precursor by itself deposits more if its residues can form Sc2C", "275 to 475 °C": "the cycles deposit an excess of the co-reactant's metal, off the film's composition, with solid AlN favoured; the co-reactant by itself, from the clean face, goes on depositing its own metal; the precursor by itself deposits more if its residues can form Sc2C", "500 to 650 °C": "the cycles deposit an excess of the co-reactant's metal, off the film's composition; the co-reactant by itself, from the clean face, goes on depositing its own metal; the precursor by itself deposits more if its residues can form Sc2C"}, "°C": [100, 150, 200, 250, 300, 350, 400], "Sc in a cycle": [0.013, 0.062, 0.46, 1.2, 4.1, 3.9, 3.0], "Al in a cycle": [19000, 180000, 1100000, 3600000, 6900000, 8400000, 8200000], "Sc from the precursor alone, with no sink for its carbon": [0.013, 0.019, 0.015, 0, 0.02, 0.015, 0.015], "the same if its residues can form solids": [0.013, 0.019, 0.64, 3.5, 5.1, 4.1, 3.2], "Sc from the precursor alone, if its residues can form solids, and its carbon graphite, with no barrier": [0.013, 0.019, 0.68, 3.5, 5.2, 4.1, 3.2], "atoms from AlH3(N(CH3)3) alone, in one dose after a long exposure of the clean face": [19000, 180000, 1100000, 3800000, 7800000, 9500000, 9100000], "still_changing_in_the_last_cycle": "225 and 325 °C", "C left in broken ligands by its first dose": [0.011, 0.042, 0.079, 0.098, 0.15, 0.13, 0.15]}, "rev-vdW-DF2, if every adsorbate crowds every other": {"50 to 500 °C": "the cycles deposit an excess of the co-reactant's metal, with solid AlN favoured; the co-reactant by itself, from the clean face, goes on depositing its own metal", "525 to 550 °C": "unlimited growth, off the film's composition, with solid AlN favoured; the co-reactant by itself, from the clean face, goes on depositing its own metal", "575 to 650 °C": "unlimited growth, off the film's composition, with solid AlN favoured; the co-reactant by itself, from the clean face, goes on depositing its own metal; the precursor by itself deposits more if its residues can form Sc2C3"}}, "one_simulated_cycle": {"about": "The mean of the last 33 of the 100 cycles, which swing, of rev-vdW-DF2's simulation at 400 °C, on each nm². Only the largest amounts are given.", "doses": [{"dose": "Sc(N(CH3)2)3", "gases_given_off_less_taken_up": {"H2(g)": 0.31, "HCN(g)": 0.11, "Sc(N(CH3)2)3(g)": -0.031}, "left_after_its_purge": {"N*": 16, "Al*": 14, "C2*": 6.2, "C*": 0.97}, "change_in_solids": {"Al(s)": -0.12, "Al3Sc(s)": 0.041}}, {"dose": "AlH3(N(CH3)3)", "gases_given_off_less_taken_up": {"H2(g)": 2600, "AlH3(N(CH3)3)(g)": -1700, "N(CH3)3(g)": 1700, "C2H4(g)": 0.041, "C2H2(g)": 0.019, "HCN(g)": 0.0069}, "left_after_its_purge": {"N*": 16, "Al*": 14, "C2*": 6.1, "C*": 1.1}, "change_in_solids": {"Al(s)": 1700}}]}, "simulated_window_up_to_400_°C": {"rev-vdW-DF2": "none", "r²SCAN+rVV10": "none", "optB88-vdW": "none", "RPBE": "none", "agreement": "No functional has one.", "rev-vdW-DF2, if every adsorbate crowds every other": "none"}}